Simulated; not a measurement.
{"formula": "Sr2Pd5Sn4", "space_group": "Fmmm", "property": "orbital make-up of the electronic states", "method": {"name": "r²SCAN, with Löwdin's projections of the states", "program": "our DFT code", "known_error": "In our tests on 61 crystals, our DFT code and VASP agreed within 0.05 eV on a centre and 1 point on a share nine times in ten, but another choice of orbitals often changes a share by 10 to 60% of itself, and typically moves a centre by 0.1 eV, or by 0.3 for an early metal's d and 0.7 for a metal's p."}, "notes": ["Our DFT code projects the states on free atoms' orbitals, made orthogonal by Löwdin's method, and our own script averages over energy, so counts and shares are approximate.", "A shell's centre is the mean energy of the middle 80% of its filled states, over all its element's atoms, and its marks are the means around their 10% and 90% points. Its count includes its share of the bonds, so a formally empty shell has one too.", "Energies are from the Fermi level, and states are counted down to −12 eV, or −17 for Sn 5s and Sn 5p. A shell may have gaps between its marks, so its centre is a mean and needn't be a level. Weight in a distant band can pull a mark far out, and the centre too.", "Densities of states are of both spins, and are converged to about 5%, except beside narrow peaks and in dips. Those at the Fermi level are averaged over about 0.1 eV, so beside a steep edge they take in its tail.", "The rest of the states lies in shells that aren't named, such as most elements' outer s, or in no orbital, as between the atoms. Most metals' empty p shells aren't projected on, so their neighbours' counts and shares take in part of that weight.", "The empty d shell of Sr is projected on for the shares, and not for the counts.", "The d shell of Sr is wide enough to take in part of the neighbours' states, so its weight at the Fermi level can be too high.", "These states are calculated without spin–orbit coupling, which would split Sn 5p."], "structure": {"cell": {"a": 6.087, "b": 10.514, "c": 15.952}, "sites": [["Sr", "8i", 0, 0, 0.3638], ["Pd", "4a", 0, 0, 0], ["Pd", "8e", 0.25, 0.25, 0], ["Pd", "8f", 0.25, 0.25, 0.25], ["Sn", "16m", 0, 0.1591, 0.128]], "relaxed_in": "r²SCAN", "starting_structure": "a calculated one from the Alexandria database"}, "values": {"filled_shells": {"Pd 4d": {"electrons_per_atom": 9.4, "centre_eV": -3.21, "lower_mark_eV": -4.6, "upper_mark_eV": -1.9}, "Sn 5s": {"electrons_per_atom": 1.5, "centre_eV": -7.76, "lower_mark_eV": -9.4, "upper_mark_eV": -2.3}, "Sn 5p": {"electrons_per_atom": 2.9, "centre_eV": -3.06, "lower_mark_eV": -5.5, "upper_mark_eV": -0.5}}, "states_at_the_fermi_level_per_eV_per_atom": 0.57, "mean_states_per_eV_per_atom_in_ranges_from_the_fermi_level": {"−1.5 to 0 eV": 0.42, "−0.3 to 0 eV": 0.51, "0 to 0.3 eV": 0.53, "0 to 1.5 eV": 0.42}, "shares_at_the_fermi_level_percent": {"Sn 5p": 41, "Pd 4d": 25, "Sr 4d": 17, "Sn 5s": 5, "the rest": 12}, "states_at_the_fermi_level_per_eV_per_atom_of_its_element": {"Sr 4d": 0.54, "Pd 4d": 0.32, "Sn 5s": 0.074, "Sn 5p": 0.65}}, "ground_state": {"method": "r²SCAN", "program": "our DFT code", "energy_above_hull_meV_per_atom": 69, "magnetic_order": "none"}, "notes_on_the_results": {"notes": ["Within 1.5 eV of the Fermi level the density of states, per eV and atom and averaged over about 0.1 eV, is highest (0.57) at the Fermi level. Within 1.5 eV of the Fermi level it is lowest (0.26) at −1.25 eV."]}, "run_times": {"this_property": ["Our DFT code, r²SCAN single point with density of states, 2 runs (11 atoms, 7×7×7 k-mesh, 13×13×13 k-mesh for the density of states): 65 s to 1.7 min each on 16 vCPUs (Intel Xeon).", "Of these, the runs added for the analysis of the shells (methods run: r²SCAN) used 17 vCPU-minutes.", "Of these, the runs added for the analysis of the Fermi level (methods run: r²SCAN) used 27 vCPU-minutes.", "A calculation may also rest on runs that weren't added for it."]}}